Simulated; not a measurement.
{"film": "amorphous In–Ga–Zn oxide (In:Ga:Zn = 5:1:3)", "defect": "an oxygen vacancy", "method": "Plane-wave PAW DFT in VASP 6.6.1, with the potentials In_d, Ga_d_GW, Zn, O and H, at 450 eV, in a periodic amorphous cell of about 72 metal atoms, made self-consistent at the one k-point (¼, ¼, ¼). Each run begins with a rough one in PBEsol, which in a charged cell gives a BRMIX warning, as it starts from neutral atoms. Every run is a single point at a structure that r²SCAN relaxed in our DFT code, in a cell that a learned potential had quenched. A defect's structure is a minimum from a search about one site. It needn't be the lowest there, nor its charge the stable one. The cell has one defect for about 100 O, and a uniform background cancels any charge. Its O are matched to the perfect film's by the least movement, which also names any vacant site, and a distance from the defect is from the nearest of that site and its H. r²SCAN and LAK are meta-GGAs, and HSE06 is a screened hybrid. A quadrupole coupling, as NMR sees it, is C_Q = eQV_zz/h, where V_zz is the largest principal value in size of the electric field gradient at the nucleus, with the atoms at rest and no spin. η is that tensor's asymmetry, from 0 to 1, and near 1 the sign of C_Q means little. Q is 2.85783 for ²H, −25.58 for ¹⁷O, 772 for ¹¹⁵In, 107 for ⁷¹Ga and 122 for ⁶⁷Zn, in mb (Pyykkö, Mol. Phys. 116, 1328, 2018), the last good to 8%. The cores are frozen, so their polarisation is left out. The atoms described are any H, any hydroxyl's O, the nearest metal to any H on metal and, where electrons are trapped, the nearby metal or pair of metals whose spheres gain most s electrons in r²SCAN. Beside an H, those must also match the metals that hold the electrons in our DFT code. If that leaves no O or no metal, the most changed one is added, which is that within 4 Å whose 1s level the defect moves most, up or down. In, Ga and Zn count as bonded to O within 2.65, 2.35 and 2.5 Å, and to H within 2.45, 2.2 and 2.25, and H to O within 1.3.", "film's_making": "The film is modelled by 6 cubic, periodic and stoichiometric cells of 168 atoms, with no surface and no hydrogen of their own. A learned potential cooled each from a melt, at 10 K/ps from 1,900 to 700 K, at no pressure. 2 more of this film's cells were dropped for beginning to crystallise. r²SCAN relaxed the cells to zero pressure, though a cube keeps a shear stress of about 1 GPa, and aged them: it put a vacancy (neutral, and +2) or a proton at each O, or a hydride beside each metal atom, relaxed, undid that and relaxed again, and kept any form that was over 0.04 eV lower with no O–O or metal–metal bond. A wider search can still find lower ones. A sputtered or ALD film isn't made so, and its structure may differ.", "known_errors": "Against PySCF's r²SCAN with all electrons in 11 small molecules, the gradients at In, Ga and Zn were on average 10 to 12% too small with the usual potentials, and 2 to 4% with semicore ones, which free the next s and p shells. With either they were about 4% too small at O, and 3% too large at H. In four cells of amorphous InGaZnO₄, semicore potentials raised In's by 10%, Ga's by 9% and Zn's by 4%. No value here is corrected for that. In five defects' cells with the usual potentials, a cutoff of 600 eV or four k-points moved an element's in r²SCAN by under 1% on average. No larger cell was tried, and no second code has repeated a film.", "lab_check": "Against seven measured couplings of Zn, Ga and O in crystalline oxides and hydroxides, r²SCAN's median miss was 20%, which misses our bar of 15%, LAK's 20% and HSE06's 18%. r²SCAN's were 20 to 26% too small at three Ga, 43% at the one Zn, and up to 17% too large at three O. With semicore potentials, which we tried afterwards, its median miss was 18%. We found none at In or H, or in a film.", "series": "Quadrupole couplings: oxygen vacancies in amorphous In–Ga–Zn oxide (In:Ga:Zn = 5:1:3)", "cell": {"name": "cell 1, site 118", "atoms_with_no_defect": "In40 Ga8 Zn24 O96", "side_Å": 12.89, "film's_density_g/cm³": 6.31}, "charge": "+2", "metals_about_the_vacant_site_in_the_perfect_film": "In3Zn", "atoms_within_4_Å_of_the_defect_or_described_below,_by_their_numbers_in_this_cell,_xyz_in_Å": "the vacant site: 0.00 0.00 0.00; In 21: 0.99 -1.17 1.71; In 17: -0.67 1.78 1.35; O 109: -0.88 -1.90 1.17; O 98: 2.48 -0.23 0.47; Zn 59: -2.35 -0.72 -0.74; In 35: 2.05 -0.28 -1.57; O 102: 0.28 0.20 -2.65; O 144: 1.05 0.92 2.37; O 160: -1.70 0.44 2.40; O 74: 0.64 2.93 0.08; O 138: 1.37 -2.25 -1.47; O 136: -2.50 0.76 -1.84; O 124: -2.35 2.70 0.20; O 100: -2.32 -2.55 -1.13; In 23: -2.75 -1.30 2.09; In 14: -0.42 -3.29 -1.82; Ga 40: 0.59 1.96 -3.22; O 80: 2.23 1.98 -2.39; Zn 49: -1.02 3.57 -0.94; O 83: -3.86 -0.21 0.49; In 30: 3.08 1.56 1.91", "nuclei": [{"nucleus": "¹⁷O of atom 144", "is": "the most changed O within 4 Å", "neighbours_(and_how_many_O_each_metal_has)": "Zn at 2.00 Å (4 O), In at 2.17 Å (6 O), In at 2.17 Å (5 O), In at 2.20 Å (5 O)", "from_the_defect_Å": 2.75, "in_the_perfect_film": "Zn at 1.96 Å (4 O), In at 2.18 Å (6 O), In at 2.19 Å (6 O), In at 2.20 Å (6 O)", "moved_from_there_Å": 0.12, "in_the_perfect_film_in_r²SCAN": {"C_Q_MHz": 1.28, "η": 0.6}, "C_Q_MHz": {"r²SCAN": -1.84, "LAK": -1.74, "HSE06": -1.91}, "η": {"r²SCAN": 0.48, "LAK": 0.45, "HSE06": 0.48}}, {"nucleus": "¹¹⁵In of atom 17", "is": "the most changed metal within 4 Å", "neighbours": "O at 1.99, 2.09, 2.15, 2.17 and 2.23 Å; nearest metal Zn at 2.93 Å", "from_the_defect_Å": 2.33, "in_the_perfect_film": "O at 2.02, 2.17, 2.17, 2.19, 2.20 and 2.28 Å; nearest metal Zn at 2.92 Å", "moved_from_there_Å": 0.17, "in_the_perfect_film_in_r²SCAN": {"C_Q_MHz": -159, "η": 0.92}, "C_Q_MHz": {"r²SCAN": -271, "LAK": -269, "HSE06": -290}, "η": {"r²SCAN": 0.92, "LAK": 0.9, "HSE06": 0.92}}], "other_atoms_within_4_Å": {"columns": "the atom (and its neighbours), its distance from the defect in Å, C_Q in MHz in the perfect film in r²SCAN, the same here in r²SCAN, LAK and HSE06, and η here in r²SCAN", "rows": ["In 21 (5 O, was 6 O) 2.29 -164 -124 -123 -131 0.30", "O 109 (In2Zn, was In2Zn2) 2.40 -2.31 4.13 3.92 4.29 0.88", "O 98 (In4) 2.54 -1.89 2.82 2.72 2.92 0.85", "Zn 59 (3 O, was 4 O) 2.56 42.4 40.9 41.7 42.1 0.77", "In 35 (5 O, was 6 O) 2.60 102 197 193 206 0.58", "O 102 (InGa2, was InGa2Zn) 2.67 2.99 4.51 4.20 4.68 0.37", "O 160 (In3) 2.97 4.93 5.20 4.83 5.45 0.59", "O 74 (In2Zn2) 3.00 2.43 -2.80 -2.66 -2.88 0.77", "O 138 (In3) 3.02 4.23 4.17 3.77 4.51 0.66", "O 136 (In2Zn, was In2Zn2) 3.19 3.41 -3.97 -3.83 -4.07 0.92", "O 124 (In3Zn) 3.59 -2.67 -2.65 -2.51 -2.77 0.85", "O 100 (In2Zn2) 3.63 2.45 2.78 2.68 2.96 0.38", "In 23 (5 O) 3.69 -330 -309 -309 -328 0.87", "In 14 (5 O) 3.78 180 124 122 131 0.93", "Ga 40 (4 O) 3.81 13.3 12.3 12.3 13.0 0.73", "O 80 (In2GaZn) 3.82 1.77 1.97 1.73 2.06 0.46", "Zn 49 (4 O) 3.83 17.3 18.1 18.5 18.5 0.94", "O 83 (In2GaZn) 3.90 1.86 -2.81 -2.68 -2.93 0.33", "In 30 (6 O) 3.94 219 200 199 209 0.82"]}, "run_times": ["r²SCAN ground state, with core levels and field gradients, in VASP, 2 runs (167 to 168 atoms): 553 to 720 s each on 16 vCPUs (AMD EPYC, Intel Xeon).", "LAK ground state, with core levels and field gradients, in VASP (167 atoms): 814 s on 16 vCPUs (Intel Xeon).", "HSE06 ground state, with core levels and field gradients, in VASP (167 atoms): 1,925 s on 16 vCPUs (Intel Xeon)."]}